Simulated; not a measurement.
{"formula": "Tl2B2Se7", "space_group": "C2/c", "property": "refractive index and optical absorption", "method": {"name": "r²SCAN+rVV10 by independent particles, moved to HSE06's gap, without excitons, local fields, phonons or spin–orbit coupling", "program": "dft", "known_error": "In our tests on 54 crystals with direct gaps over 1.2 eV, it missed the refractive index measured below the gap by 3% on average, while Abbe numbers were about a quarter too high, and absorption near the edge was often only half the measured."}, "notes": ["If p, d or f levels of Tl form a band edge, spin–orbit coupling mixes them, which can brighten a weak or forbidden transition, though not one that parity forbids, and can shrink the spread between polarisations.", "The onsets share the error of HSE06's gap. In our tests on 150 semiconductors to which it gave 1 to 4 eV, HSE06 missed the measured gap by 0.3 eV on average, and was up to about 1 eV too narrow in ionic ones.", "The remaining notes are on the crystal's structure and ground state.", "The gap in r²SCAN+rVV10 is typically 20 to 30% too narrow, by our tests."], "caution": "Some of these results are doubtful; see the notes after them.", "structure": {"cell": {"a": 15.244, "b": 7.081, "c": 11.913, "beta": 119.24}, "sites": [["Tl", "8f", 0.1064, 0.2257, 0.0276], ["B", "8f", 0.1163, 0.2778, 0.3497], ["Se", "4e", 0, 0.4657, 0.25], ["Se", "8f", 0.0839, 0.0143, 0.2685], ["Se", "8f", 0.1283, 0.301, 0.5275], ["Se", "8f", 0.2316, 0.3891, 0.3301]], "relaxed_in": "r²SCAN+rVV10", "starting_structure": "a measured one from the Crystallography Open Database"}, "values": {"refractive_index_at_long_wavelengths": 2.7, "electronic_permittivity": 7.29, "refractive_index_at_589_nm": 3.06, "refractive_index_at_589_nm_by_polarisation": {"along b": 2.88, "at 22° from c": 2.93, "at 51° from a": 3.36}, "birefringence_at_long_wavelengths": 0.354, "birefringence_at_589_nm": 0.481, "abbe_number": null, "onset_of_direct_absorption_at_1_per_μm_eV": 2.2, "onset_above_band_gap_eV": 0.17, "onset_of_direct_absorption_at_10_per_μm_eV": 2.74, "direct_absorption_at_589_nm_per_μm": 0.043, "efficiency_of_an_ideal_solar_cell_0.5_μm_thick_by_direct_absorption_percent": 16.9}, "ground_state": {"method": "r²SCAN+rVV10", "program": "dft", "energy_above_hull_meV_per_atom": 0, "magnetic_order": "none"}, "notes_on_the_results": {"notes": ["Every transition is moved up by 0.57 eV, which makes the least direct gap 2.10 eV, as in HSE06. The band gap in HSE06 is 2.04 eV, and without phonons nothing is absorbed between the two.", "The transition across r²SCAN+rVV10's least direct gap, at Γ, is weak: its Kane energy 2|p|²/m is 0.07 eV, as a mean over polarisations. The first transition at that point whose mean Kane energy is 1 eV or more lies 0.37 eV higher.", "Some polarisation reaches 1 per μm at 2.19 eV, and at 2.32 eV all of them do, a spread of 0.13 eV. The first polarisation lies at 53° from a and the last at 22° from a, 75° apart.", "Up to 9 eV, the mean ε₂, smoothed by 0.1 eV, has peaks of 5.9 at 3.4 eV and 10 at 5.0 eV.", "Light of 589 nm lies above the direct gap, so the index there is the real part of a complex one, which we haven't tested and which can change fast with the wavelength. The mean index rises by 0.2815 from 656 to 486 nm, for an Abbe number of 7.3, which doesn't count, since the crystal absorbs at or near those wavelengths.", "Sunlight (AM1.5G) offers 13.8 mA/cm² above the band gap of 2.04 eV, of which a film 500 nm thick on a mirror, with no reflection at its front, absorbs 10.6 by direct transitions. With only the radiative loss of a perfect absorber with that gap, a film's efficiency would be 16.9%.", "Spin–orbit coupling, which is left out, narrows the least direct gap by 0.06 eV, and may move the onsets by as much."]}, "run_times": {"this_property": ["HSE06 single point with band energies (22 atoms, 30 k-points, bands at 6 k-points): 40 s on 32 vCPUs (AMD EPYC).", "r²SCAN+rVV10 single point with independent-particle optics (22 atoms, 30 k-points, 246 bands, k·p interpolation between the k-points): 46 s on 16 vCPUs (AMD EPYC).", "r²SCAN+rVV10 single point with independent-particle optics (22 atoms, 30 k-points, 1 k-point for the optics, 39 empty bands): 25 s on 16 vCPUs (AMD EPYC).", "Together these used 40 vCPU-minutes."]}}